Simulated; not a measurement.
{"material": "amorphous Si at 2.332 g/cm³", "nominal_atomic_percent": {"Si": 100.0}, "how_its_cells_were_made": "Learned potentials (NEPs) cooled 6 melts of about 100 atoms (starting temperature 1800 to 2000 K) at 1.6 to 1.7 K/ps, at the stated density. Of several coolings of each, the amorphous one of lowest energy was annealed by the learned potential PET-MAD. The amorphous ones were 6 from NEP89. VASP, in r²SCAN+rVV10 without spin, then relaxed each glass's atoms at 0 K. Springs hindered gas molecules from forming while it was hot. The density is an input. So fast a quench leaves far more dangling bonds than a real film has, and the composition may really crystallise or unmix.", "cell": "Number 6 of 6. One cell's values scatter about the glass's.", "atoms_in_the_cell": {"Si": 100}, "structure": {"method": "A learned potential's quench, last relaxed in r²SCAN+rVV10 by our DFT code.", "cubic_cell_side_angstrom": 12.599, "positions_angstrom": {"Si": [[7.09, 12.37, 1.18], [0.98, 10.64, 4.87], [4.76, 2.5, 12.38], [11.73, 7.89, 4.92], [2.17, 1.35, 11.18], [4.91, 0.39, 0.73], [3.5, 4.05, 5.05], [0.39, 7.56, 8.09], [1.48, 7.3, 4.45], [3.96, 8.39, 1.45], [11.96, 8.37, 1.31], [5.5, 4.68, 6.18], [3.09, 4.43, 9.47], [8.22, 7.15, 12.42], [3.1, 3.72, 0.76], [11.28, 11.74, 1.76], [8.11, 12.0, 7.05], [7.01, 6.48, 5.62], [1.98, 10.39, 8.4], [9.39, 8.84, 8.51], [11.79, 0.33, 7.21], [9.82, 9.82, 10.67], [8.99, 5.68, 6.69], [0.09, 5.42, 7.4], [1.05, 1.85, 7.42], [10.94, 0.49, 5.04], [12.25, 12.07, 12.11], [9.9, 6.41, 11.01], [10.19, 4.3, 11.88], [2.39, 0.79, 9.0], [1.59, 5.24, 5.61], [6.32, 1.0, 6.97], [6.36, 5.93, 11.82], [0.14, 12.47, 3.66], [2.98, 5.35, 11.64], [11.31, 8.3, 11.58], [5.09, 9.54, 4.64], [10.52, 1.37, 1.34], [6.36, 9.94, 10.12], [7.1, 0.37, 3.45], [7.04, 2.93, 5.95], [12.39, 4.59, 2.26], [7.03, 6.53, 3.24], [3.8, 4.67, 2.78], [8.87, 0.68, 12.43], [4.06, 2.44, 10.08], [8.32, 2.91, 11.86], [7.21, 2.7, 3.64], [4.46, 7.67, 8.02], [9.83, 2.78, 8.81], [8.82, 6.56, 8.89], [12.32, 4.3, 4.51], [2.42, 8.44, 7.26], [3.63, 12.19, 11.58], [6.82, 5.36, 9.58], [2.66, 6.74, 2.48], [1.89, 1.32, 3.28], [6.12, 4.48, 2.54], [3.55, 12.36, 2.52], [6.52, 3.92, 0.32], [0.8, 3.75, 8.84], [7.53, 10.12, 1.48], [8.9, 11.94, 4.7], [6.02, 1.5, 9.21], [2.56, 10.38, 1.65], [6.11, 8.52, 6.54], [7.67, 3.1, 9.67], [5.97, 8.62, 2.63], [11.35, 8.92, 7.08], [4.42, 8.59, 10.18], [12.26, 3.65, 10.99], [5.1, 11.86, 4.22], [10.62, 2.76, 4.87], [7.43, 9.91, 7.94], [9.48, 10.43, 2.84], [12.53, 1.8, 12.49], [1.16, 2.8, 1.57], [9.86, 0.46, 8.55], [0.44, 10.07, 2.6], [10.39, 8.29, 3.01], [7.87, 9.37, 11.87], [2.21, 9.36, 10.46], [11.07, 5.84, 5.72], [9.45, 2.86, 2.85], [4.26, 0.29, 6.11], [10.21, 12.11, 10.75], [9.2, 3.36, 6.66], [2.6, 1.9, 5.53], [4.85, 5.42, 8.28], [0.59, 7.68, 10.39], [0.71, 6.45, 1.27], [0.1, 10.83, 7.07], [3.79, 11.78, 8.09], [5.26, 11.96, 9.92], [10.18, 4.68, 1.6], [9.0, 6.69, 2.04], [2.77, 9.15, 5.08], [1.78, 10.87, 12.11], [0.75, 5.72, 11.65], [4.39, 7.17, 12.01]]}}, "density": {"method": "It's an input.", "g_per_cm3": 2.33}, "pressure": {"method": "The static pressure at that density, in r²SCAN+rVV10 by our DFT code.", "known_error": "It was within 1.5 GPa of VASP's in 19 films. It depends on the quench, and isn't a prediction of a deposited film's stress.", "gpa": 0.9}, "thermal_conductivity": {"method": "Calculated by the harmonic theory of Allen and Feldman, in r²SCAN+rVV10 without spin, by our plane-wave PAW DFT code. That relaxed the cell's atoms again at its volume, to 0.003 eV/Å, and found its force constants by perturbation theory, at 500 eV and the k-point (¼, ¼, ¼). They were interpolated to 4×4×4 wavevectors, with the long-ranged forces of the Born charges. A mode's diffusivity sums its couplings to the others by the heat flux, and we gave that sum's delta function a Gaussian's standard deviation of 1.1 meV, which is four spacings of the lower half of the modes. The modes have Bose–Einstein statistics, and the structure is frozen at every temperature. Anharmonicity, the long free paths of sound waves, any electrons' heat and a film's interfaces are left out.", "known_error": "It failed its check, and can read far too low. For 17 films of silicon nitride, silicon and carbon at room temperature, it gave a median 0.7 of the measured value, and 0.4 to 1.0 for eight in ten. It told them apart no better than one constant does. Hydrogenated silicon came out at a third of the measured value, and a bulk diamond-like carbon at under a tenth. Three carbon films read 0.8 to 1.5 at room temperature, and 0.4 to 0.9 at 100 K.", "cautions": ["Some of these results are doubtful; see the notes after them."], "at_300_k_w_per_m_k": 0.909, "along_x_y_and_z_at_300_k_w_per_m_k": [0.892, 0.89, 0.945], "by_temperature_w_per_m_k": {"100 K": 0.536, "150 K": 0.715, "200 K": 0.815, "250 K": 0.873, "300 K": 0.909, "400 K": 0.948, "500 K": 0.968, "600 K": 0.979}, "notes_on_the_results": {"cautions": ["In this cell, halving or doubling the Gaussian changes the value at 300 K by 18%.", "In this cell, halving or doubling the Gaussian changes the value at 100 K by 23%."]}}, "dielectric_response": {"method": "Perturbation theory in r²SCAN+rVV10 by our DFT code, on a shifted 2×2×2 mesh, with the ions' part from the harmonic modes at Γ. One soft mode can dominate that part in a cell.", "known_error": "These weren't checked against measurements, and defect levels in a quenched cell's gap can inflate them. In 16 cells the electronic constant was a median 7% above that of a method in VASP, and the static one 11%.", "electronic_dielectric_constant": 17.6, "static_dielectric_constant": 18.5, "mean_born_charges_e": {"Si": 0.0}}, "run_times": ["r²SCAN+rVV10 relaxation, perturbation theory with a field and Allen–Feldman sums in our DFT code (100 atoms): 1,447 s on 16 vCPUs (AMD EPYC)."]}